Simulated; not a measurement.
{"formula": "AgAuSe4", "space_group": "P2/c", "property": "band gap under pressure", "method": {"name": "r²SCAN, from cells of slightly less and more volume with the shape and atoms relaxed, at 0 K", "program": "dft", "known_error": "In our tests of r²SCAN on nine mostly stiff crystals without moments, the gap's dE/d ln V was on average 1.0 eV from the measured one and its dE/dP 7 meV per GPa, though a soft crystal's error per GPa can be many times that."}, "notes": ["The slopes leave out spin–orbit coupling, which can change them.", "The remaining notes are on the crystal's structure and ground state.", "r²SCAN puts Cu's and Ag's filled d levels too high, so such a compound's gap is typically 0.6 to 1.1 eV too narrow, and can close."], "caution": "Some of these results are doubtful; see the notes after them.", "structure": {"cell": {"a": 8.391, "b": 4.38, "c": 9.257, "beta": 122.29}, "sites": [["Ag", "2e", 0, 0.0057, 0.25], ["Au", "2b", 0.5, 0.5, 0], ["Se", "4g", 0.2126, 0.4435, 0.2058], ["Se", "4g", 0.3013, 0.1362, 0.0477]], "relaxed_in": "r²SCAN", "starting_structure": "a calculated one from the Open Quantum Materials Database"}, "values": {"gap_slope_with_pressure_meV_per_GPa": -63.6, "gap_slope_with_log_volume_eV": 2.18, "least_direct_gap_slope_with_log_volume_eV": null, "hydrostatic_bulk_modulus_GPa": 34.4}, "ground_state": {"method": "r²SCAN", "program": "dft", "energy_above_hull_meV_per_atom": 5, "band_gap_eV": 0.2, "band_gap_with_spin_orbit_eV": 0.23, "magnetic_order": "none"}, "notes_on_the_results": {"notes": ["With 1% less and more volume (steps of 0.01 in ln V), and the shape and atoms relaxed, the pressure changes by +0.35 and −0.33 GPa, which is a bulk modulus of 34.4 GPa. Each 1% of volume changes a by 0.15%, b by 0.71% and c by 0.08%, and the angles too.", "The r²SCAN gap changes by −22 meV when squeezed and by +22 meV when stretched, so dE/d ln V is 2.18 eV and dE/dP is −63.6 meV per GPa.", "The least direct gap changes by −11 meV when squeezed and by −1 meV when stretched. Those make no single slope. The squeezed side alone gives a dE/d ln V of 1.08 eV and the stretched side −0.14, and neither counts as a result.", "The remaining notes are on the crystal's structure and ground state.", "The crystal lies 5 meV per atom above another structure of this formula, one built by analogy with a form of CuAuSe₄, in space group P2_1/m."]}, "run_times": {"this_property": ["r²SCAN relaxation in a fixed cell, 9 runs (12 atoms, 144 k-points): from 12 s (1 step) to 29 s (5 steps) on 16 vCPUs (AMD EPYC), summing to 2.8 min.", "r²SCAN single point with band energies, 3 runs (12 atoms, bands at 144 k-points): from 19 s to 23 s (both of those: 105 k-points) on 16 vCPUs (AMD EPYC), summing to 62 s.", "Together these used 62 vCPU-minutes."]}}